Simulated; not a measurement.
{"formula": "CaY3Mg8", "space_group": "P3m1", "property": "relaxed structure and formation energy", "method": {"name": "r²SCAN", "program": "dft", "known_error": "On alloys and other crystals with few anions or none in our tests, it missed measured formation enthalpies by 0.05 eV per atom and volumes by 1.5% on average. Its competing phases and elements may have used any of our builds. Put on one zero, their energies agreed within 0.13 meV per atom in nine of ten, but about one magnetic run in fifty ended in another state."}, "notes": ["A learned potential took the relaxation's first steps, and DFT finished it. No distortion of lower symmetry was looked for, except any that an order of spins or orbitals brings, so the crystal may be unstable against one.", "The hull is built from a list of measured and predicted phases of these elements, in the same method. Most of those were relaxed by a learned potential and then loosely by DFT, which in a few left the potential's cell as it was.", "In our tests the cohesive energies of 22 transition metals missed by 0.4 eV per atom on average, and a compound carries its elements' errors in proportion.", "The states at the Fermi level are averaged over about 0.1 eV.", "A label such as Y1 counts that element's sites, in the structure's order.", "The formation energy is relative to fcc Ca, hcp Y (ferromagnetic in r²SCAN, unlike the real metal; the moments lower that metal by about 40 meV per Y atom) and hcp Mg.", "Our list of phases has no other structure of this formula, so none was compared."], "values": {"formation_energy_eV_per_atom": -0.107, "energy_above_hull_meV_per_atom": 7, "cohesive_energy_eV_per_atom": 2.45, "band_gap_eV": 0.0, "states_at_fermi_level_per_eV_per_atom": 0.76, "unenhanced_sommerfeld_coefficient_mJ_per_K2_per_mol_of_atoms": 1.8, "density_g_per_cm3": 2.61, "volume_Å3_per_atom": 26.54, "magnetic_order": "none", "dimensions_of_bonding": 3, "is_polar": true, "nearest_neighbours_Å": {"Mg–Mg": 2.96, "Y–Mg": 3.5, "Ca–Mg": 3.57}, "neighbours": {"Ca": "12 Mg (9 at 3.57 and 3 at 3.58 Å) and 4 Y (1 at 3.74 and 3 at 3.75 Å)", "Y1": "12 Mg (3 at 3.50, 3 at 3.56 and 6 at 3.57 Å), 3 Y at 3.72 Å and 1 Ca at 3.74 Å", "Y2": "12 Mg (3 at 3.53, 6 at 3.55 and 3 at 3.58 Å) and 4 Y (1 at 3.65 and 3 at 3.72 Å)", "Y3": "12 Mg (6 at 3.55, 3 at 3.58 and 3 at 3.61 Å), 1 Y at 3.65 Å and 3 Ca at 3.75 Å", "Mg1": "6 Mg (3 at 3.03 and 3 at 3.06 Å) and 6 Y (3 at 3.56 and 3 at 3.58 Å) [icosahedron]", "Mg2": "6 Mg (3 at 3.07 and 3 at 3.10 Å), 3 Ca at 3.57 Å and 3 Y at 3.58 Å [icosahedron]", "Mg3": "6 Mg at 2.96 to 3.12 Å, 4 Y (1 at 3.53, 2 at 3.57 and 1 at 3.61 Å) and 2 Ca at 3.57 Å [icosahedron]", "Mg4": "6 Mg at 2.99 to 3.10 Å, 5 Y (1 at 3.50 and 4 at 3.55 Å) and 1 Ca at 3.58 Å [icosahedron]"}, "lowest_mixture_of_other_formulas": [{"formula": "YMg2", "space_group": "P6_3/mmc", "share_of_atoms": 0.75, "formation_energy_eV_per_atom": -0.108, "structure_is_from": "the Materials Project"}, {"formula": "CaMg2", "space_group": "P6_3/mmc", "share_of_atoms": 0.25, "formation_energy_eV_per_atom": -0.131, "structure_is_from": "the Materials Project"}], "energy_above_that_mixture_meV_per_atom": 7}, "structure": {"cell": {"a": 6.089, "c": 9.92}, "sites": [["Ca", "1a", 0, 0, 0], ["Y", "1a", 0, 0, 0.3769], ["Y", "1b", "1/3", "2/3", 0.5003], ["Y", "1b", "1/3", "2/3", 0.8685], ["Mg", "1c", "2/3", "1/3", 0.4338], ["Mg", "1c", "2/3", "1/3", 0.9351], ["Mg", "3d", 0.4956, 0.5044, 0.1888], ["Mg", "3d", 0.8364, 0.1636, 0.6836]], "relaxed_in": "r²SCAN", "before_relaxation": {"source": "a calculated one from the Alexandria database", "space_group": "P3m1", "cell": {"a": 6.116, "c": 9.833}, "sites": [["Ca", "1a", 0, 0, 0], ["Y", "1a", 0, 0, 0.3796], ["Y", "1b", "1/3", "2/3", 0.4955], ["Y", "1b", "1/3", "2/3", 0.8644], ["Mg", "1c", "2/3", "1/3", 0.4327], ["Mg", "1c", "2/3", "1/3", 0.934], ["Mg", "3d", 0.4954, 0.5046, 0.1869], ["Mg", "3d", 0.8361, 0.1639, 0.6825]]}}, "notes_on_the_results": {"notes": ["The relaxed crystal is itself among the listed phases, one from Alexandria.", "No lower state came from starting with parallel or opposed spins."]}, "run_times": {"relaxation_and_ground_state": ["The learned potential PET-MAD, first guess at the structure, which DFT may not use (12 atoms): 13 s on 4 vCPUs (AMD EPYC).", "r²SCAN single point, 6 runs (12 atoms): from 13 s (144 k-points, light settings) to 48 s (144 k-points, spin-polarised, light settings) on 4 vCPUs (AMD EPYC), summing to 3.3 min.", "r²SCAN single point, 4 runs (24 atoms, 72 k-points, spin-polarised, light settings): 20 to 69 s each on 16 vCPUs (AMD EPYC), summing to 2.6 min.", "r²SCAN relaxation (12 atoms, 144 k-points, 5 steps): 8 s on 16 vCPUs (AMD EPYC).", "r²SCAN single point with band energies (12 atoms, 196 k-points, bands at 125 k-points): 16 s on 16 vCPUs (AMD EPYC).", "Together these used 62 vCPU-minutes."]}}